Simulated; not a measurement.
{"formula": "Y4PdO7", "space_group": "P-1", "property": "relaxed structure and formation energy", "method": {"name": "r²SCAN", "program": "dft", "known_error": "On oxides and halides in our tests, it missed measured formation enthalpies by 0.07 eV per atom and volumes by 1% on average. Its competing phases and elements may have used any of our builds. Put on one zero, their energies agreed within 0.13 meV per atom in nine of ten, but about one magnetic run in fifty ended in another state."}, "notes": ["A learned potential took the relaxation's first steps, and DFT finished it. No distortion of lower symmetry was looked for, except any that an order of spins or orbitals brings, so the crystal may be unstable against one.", "The hull is built from a list of measured and predicted phases of these elements, in the same method. Most of those were relaxed by a learned potential and then loosely by DFT, which in a few left the potential's cell as it was.", "In our tests the cohesive energies of 22 transition metals missed by 0.4 eV per atom on average, and a compound carries its elements' errors in proportion.", "A label such as Y1 counts that element's sites, in the structure's order.", "The formation energy is relative to hcp Y (ferromagnetic in r²SCAN, unlike the real metal; the moments lower that metal by about 40 meV per Y atom), fcc Pd (ferromagnetic in r²SCAN, unlike the real metal; the moments lower that metal by about 10 meV per Pd atom) and O₂ molecules.", "Our list of phases has no other structure of this formula, so none was compared.", "In our tests on compounds of Rh, Ir, Pd, Pt or Au with oxygen or a halogen, the gap in r²SCAN was typically 30 to 50% narrower than HSE06's, which may itself be too wide."], "structure": {"cell": {"a": 6.7, "b": 7.041, "c": 7.697, "alpha": 68.47, "beta": 71.49, "gamma": 84.56}, "sites": [["Y", "2i", 0.2095, 0.6226, 0.2867], ["Y", "2i", 0.2088, 0.6013, 0.7684], ["Y", "2i", 0.337, 0.1746, 0.1191], ["Y", "2i", 0.368, 0.1426, 0.6453], ["Pd", "1a", 0, 0, 0], ["Pd", "1b", 0, 0, 0.5], ["O", "2i", 0.0598, 0.9251, 0.759], ["O", "2i", 0.151, 0.4086, 0.5979], ["O", "2i", 0.1583, 0.4624, 0.1001], ["O", "2i", 0.2633, 0.8523, 0.412], ["O", "2i", 0.3018, 0.9291, 0.9949], ["O", "2i", 0.4388, 0.3464, 0.797], ["O", "2i", 0.4928, 0.2069, 0.3254]], "relaxed_in": "r²SCAN", "before_relaxation": {"source": "a guess, made by putting other elements into another crystal's structure, and relaxing or resizing it with learned potentials", "space_group": "P-1", "cell": {"a": 6.706, "b": 7.04, "c": 7.682, "alpha": 68.87, "beta": 71.61, "gamma": 84.5}, "sites": [["Y", "2i", 0.2069, 0.6276, 0.2865], ["Y", "2i", 0.2096, 0.6025, 0.7685], ["Y", "2i", 0.3373, 0.1762, 0.1193], ["Y", "2i", 0.3677, 0.1433, 0.6451], ["Pd", "1a", 0, 0, 0], ["Pd", "1b", 0, 0, 0.5], ["O", "2i", 0.0611, 0.9257, 0.7582], ["O", "2i", 0.1533, 0.4114, 0.5954], ["O", "2i", 0.157, 0.463, 0.1007], ["O", "2i", 0.2638, 0.8548, 0.4118], ["O", "2i", 0.3003, 0.9316, 0.9947], ["O", "2i", 0.4409, 0.347, 0.7979], ["O", "2i", 0.4954, 0.2049, 0.3256]]}}, "values": {"formation_energy_eV_per_atom": -3.305, "energy_above_hull_meV_per_atom": 20, "cohesive_energy_eV_per_atom": 6.68, "band_gap_eV": 1.55, "gap_is_direct": false, "least_direct_gap_eV": 1.57, "density_g_per_cm3": 5.95, "volume_Å3_per_atom": 13.34, "magnetic_order": "none", "dimensions_of_bonding": 3, "is_polar": false, "nearest_neighbours_Å": {"Pd–O": 2.02, "Y–O": 2.22}, "neighbours": {"Y1": "6 O at 2.24 to 2.43 Å [YO₆ octahedron, angles 75 to 111°]", "Y2": "7 O at 2.25 to 2.59 Å", "Y3 and Y4": "7 O at 2.22 to 2.59 Å and 1 Pd at 2.95 to 2.98 Å", "Pd1 and Pd2": "4 O at 2.02 to 2.03 Å and 2 Y at 2.95 to 2.98 Å [PdO₄ square]", "O1": "2 Pd at 2.02 and 2.03 Å (144° apart) and 3 Y (1 at 2.39, 1 at 2.42 and 1 at 2.59 Å)", "O2, O3 and O6": "4 Y at 2.23 to 2.36 Å", "O4 and O5": "1 Pd at 2.02 to 2.03 Å and 4 Y at 2.27 to 2.59 Å", "O7": "4 Y at 2.22 to 2.50 Å"}, "shortest_distances_of_other_pairs_Å": {"Y–Y": 3.26, "Pd–Pd": 3.85}, "lowest_mixture_of_other_formulas": [{"formula": "Y2O3", "space_group": "Ia-3", "share_of_atoms": 0.75, "formation_energy_eV_per_atom": -3.871, "structure_is_from": "the Materials Project"}, {"formula": "YPd2O4", "space_group": "I4_1/a", "share_of_atoms": 0.233, "formation_energy_eV_per_atom": -1.806, "structure_is_from": "the Materials Project"}, {"formula": "Pd", "share_of_atoms": 0.017}], "energy_above_that_mixture_meV_per_atom": 20}, "notes_on_the_results": {"notes": ["Through its 6 to 7 O, each Y shares a face with 0 to 1 Y, edges with 6 to 8 Y and 0 to 2 Pd, and corners with 4 to 6 Y and 1 to 2 Pd. Through its 4 O, each Pd shares edges with 4 Y, and corners with 6 Y and 2 Pd (Pd–O–Pd 144°).", "The relaxed crystal is itself among the listed phases, one built by analogy with a form of Sm₄PdO₇.", "No moments survive from a start with parallel spins.", "The band gap is indirect, from Γ to the zone-boundary point k = (0, 0.5, 0). The least direct gap lies at the zone-boundary point k = (0, 0.5, 0). Here k is in the reciprocal axes of the conventional cell."]}, "run_times": {"relaxation_and_ground_state": ["The learned potential PET-MAD, first guess at the structure, which DFT may not use (24 atoms): 14 s on 4 vCPUs (AMD EPYC).", "r²SCAN single point, 2 runs (24 atoms): 10 s (36 k-points, spin-polarised) and 17 s (140 k-points) on 16 vCPUs (AMD EPYC).", "r²SCAN relaxation (24 atoms, 36 k-points, 5 steps): 10 s on 16 vCPUs (AMD EPYC).", "r²SCAN single point with band energies, 3 runs (24 atoms, 36 k-points): from 8 s (bands at 15 k-points) to 16 s (bands at 124 k-points) on 16 vCPUs (AMD EPYC), summing to 35 s.", "Together these used 20 vCPU-minutes."]}}